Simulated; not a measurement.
{"formula": "CuMg2InSe4", "space_group": "Cm", "property": "Raman spectrum", "method": {"name": "harmonic modes at Γ, from force constants by displacements in r²SCAN+rVV10, and Born charges and Raman tensors by perturbation theory in r²SCAN, with Placzek's formula for a powder's areas at 532 nm and 300 K, off resonance", "program": "The DFT code, with our own scripts for the modes, their symmetries and their areas", "known_error": "In our tests on 40 insulators, half of 110 measured Raman lines were met within 1.4%, and nine in ten within 7%."}, "notes": ["Strongest means of largest area. Widths aren't calculated, and a narrow line may stand taller.", "Only a few kinds of bond are examined in naming a mode's motion, so it may also stretch others.", "Copper's filled 3d levels lie too high in r²SCAN, which often makes the gap far too narrow, so the electrons' response may be several times too large.", "Stability away from Γ wasn't calculated.", "The remaining notes are on the crystal's structure and ground state.", "r²SCAN+rVV10 puts Cu's and Ag's filled d levels too high, so such a compound's gap is typically 0.6 to 1.1 eV too narrow, and can close."], "caution": "Some of these results are doubtful; see the notes after them.", "values": {"lines_allowed_by_symmetry": 21, "strongest_line_cm-1": null, "strongest_line_percent_of_area": null, "strongest_line_efficiency_1e-9_per_cm_per_sr": null, "total_efficiency_1e-9_per_cm_per_sr": null, "lines": [{"frequency_cm-1": 44, "symmetry": "A″", "area_percent_of_strongest": null, "kinetic_energy_and_motion": "Se 56%, Cu 35%"}, {"frequency_cm-1": 48, "symmetry": "A′", "area_percent_of_strongest": null, "kinetic_energy_and_motion": "Se 62%, In 19%"}, {"frequency_cm-1": 52, "symmetry": "A″", "area_percent_of_strongest": null, "kinetic_energy_and_motion": "In 44%, Se 44%"}, {"frequency_cm-1": 53, "symmetry": "A′", "area_percent_of_strongest": null, "kinetic_energy_and_motion": "Se 44%, In 29%, Cu 22%"}, {"frequency_cm-1": 63, "symmetry": "A′", "area_percent_of_strongest": null, "kinetic_energy_and_motion": "Se 49%, Cu 34%, Mg 15%"}, {"frequency_cm-1": 69, "symmetry": "A″", "area_percent_of_strongest": null, "kinetic_energy_and_motion": "Se 76%, Mg 24%"}, {"frequency_cm-1": 125, "symmetry": "A′", "area_percent_of_strongest": null, "kinetic_energy_and_motion": "Cu 50%, Se 40%; stretches Cu–Se"}, {"frequency_cm-1": 145, "symmetry": "A′", "area_percent_of_strongest": null, "kinetic_energy_and_motion": "Cu 45%, Se 43%; stretches Cu–Se"}, {"frequency_cm-1": 172, "symmetry": "A′", "area_percent_of_strongest": null, "kinetic_energy_and_motion": "Se 91%"}, {"frequency_cm-1": 175, "symmetry": "A′", "area_percent_of_strongest": null, "kinetic_energy_and_motion": "Se 88%"}, {"frequency_cm-1": 175, "symmetry": "A″", "area_percent_of_strongest": null, "kinetic_energy_and_motion": "Se 53%, Cu 39%; stretches Cu–Se"}, {"frequency_cm-1": 181, "symmetry": "A′", "area_percent_of_strongest": null, "kinetic_energy_and_motion": "Se 88%"}, {"frequency_cm-1": 183, "symmetry": "A″", "area_percent_of_strongest": null, "kinetic_energy_and_motion": "Se 66%, In 26%"}, {"frequency_cm-1": 198, "symmetry": "A′", "area_percent_of_strongest": null, "kinetic_energy_and_motion": "Se 65%, In 34%"}, {"frequency_cm-1": 217, "symmetry": "A′", "area_percent_of_strongest": null, "kinetic_energy_and_motion": "Se 52%, In 48%"}, {"frequency_cm-1": 259, "symmetry": "A′", "area_percent_of_strongest": null, "kinetic_energy_and_motion": "Mg 79%, Se 19%; stretches Mg–Se"}, {"frequency_cm-1": 268, "symmetry": "A″", "area_percent_of_strongest": null, "kinetic_energy_and_motion": "Mg 75%, Se 25%; stretches Mg–Se"}, {"frequency_cm-1": 281, "symmetry": "A′", "area_percent_of_strongest": null, "kinetic_energy_and_motion": "Mg 83%, Se 16%; stretches Mg–Se"}, {"frequency_cm-1": 303, "symmetry": "A′", "area_percent_of_strongest": null, "kinetic_energy_and_motion": "Mg 79%, Se 20%; stretches Mg–Se"}, {"frequency_cm-1": 315, "symmetry": "A″", "area_percent_of_strongest": null, "kinetic_energy_and_motion": "Mg 77%, Se 23%; stretches Mg–Se"}, {"frequency_cm-1": 322, "symmetry": "A′", "area_percent_of_strongest": null, "kinetic_energy_and_motion": "Mg 92%; stretches Mg–Se"}], "optical_modes_by_where_symmetry_allows_them": {"Raman and infrared": "14A′ + 7A″"}, "mean_electronic_permittivity": null}, "structure": {"cell": {"a": 15.263, "b": 4.158, "c": 7.186, "beta": 118.16}, "sites": [["Cu", "2a", 0, 0, 0], ["Mg", "2a", 0.247, 0, 0.587], ["Mg", "2a", 0.743, 0, 0.0988], ["In", "2a", 0.4896, 0, 0.5177], ["Se", "2a", 0.1809, 0, 0.194], ["Se", "2a", 0.4372, 0, 0.809], ["Se", "2a", 0.6842, 0, 0.6994], ["Se", "2a", 0.9367, 0, 0.2609]], "relaxed_in": "r²SCAN+rVV10", "starting_structure": "a calculated one, made by putting other elements into a structure from the Materials Project or the Crystallography Open Database and relaxing it with the learned potential PET-OMat"}, "ground_state": {"method": "r²SCAN+rVV10", "program": "dft", "energy_above_hull_meV_per_atom": 45, "magnetic_order": "none"}, "notes_on_the_results": {"notes": ["In r²SCAN+rVV10 the crystal has almost no gap, so any laser would be in resonance.", "In r²SCAN+rVV10 the least direct gap is only 0.25 eV, under our limit of 0.3 eV, below which the response to a field may not be converged.", "In r²SCAN+rVV10 the least direct gap is only 0.25 eV, under our limit of 0.7 eV, below which a response of third order depends strongly on the gap, and may not be converged. So the lines' areas, the permittivity and any longitudinal frequency are unsettled, and nothing that rests on them counts as a value.", "Its lines under 50 cm⁻¹ aren't counted among the strongest, in the shares or in the efficiencies. They lie close to the laser's own line, and their areas go nearly as the inverse square of an unsure frequency. As calculated, and in percent of the strongest line above 50 cm⁻¹, those areas are 8 at 44 and 22 at 48 cm⁻¹.", "By the unsettled areas, the line of largest area above 50 cm⁻¹, at 217 cm⁻¹ and of symmetry A′, has an efficiency of 14925 × 10⁻⁹ per cm and steradian, and 18% of the area of all the transverse lines above 50 cm⁻¹. Together, they have 82945 × 10⁻⁹ per cm and steradian.", "The line at 181 cm⁻¹ is 88% as strong as the strongest, so a small error could make them change places.", "In the vibration at 217 cm⁻¹, with the largest move of an atom taken as 0.1 Å, the first-order changes of length include −0.02 to +0.02 Å for Cu–Se (2.43 to 2.48 Å long, and changing most at 2.48), −0.03 to +0.04 Å for Mg–Se (2.51 to 2.62 Å long, and changing most at 2.62) and −0.07 to +0.18 Å for In–Se (2.57 to 2.64 Å long, and changing most at 2.57).", "With a least direct gap of only 0.25 eV in r²SCAN+rVV10, the Raman strengths are rough, and in our test a gap of 1.2 eV gave ZnO the wrong strongest line. They grow fast as a gap narrows, so any error in the gap shows in them, and a laser of 2.33 eV that is near the real gap, or above it, gives other strengths, by resonance.", "Polar modes are given at their transverse frequencies, with only the Raman area that is scattered within about 15 cm⁻¹ of those. Their longitudinal and oblique waves scatter at other frequencies, up to 329 cm⁻¹, and are left out of the lines, the total and the shares."]}, "run_times": {"this_property": ["r²SCAN+rVV10 finite-difference Γ-point phonons with their ground state, 2 runs (8 atoms): 3.5 min (192 k-points) and 15 min (784 k-points) on 16 vCPUs (AMD EPYC).", "r²SCAN DFPT permittivity and Born charges with their ground state (8 atoms, 192 k-points, 1,125-point k-mesh for the density and further k-points of its own for the field's response): 1.9 min on 16 vCPUs (AMD EPYC).", "r²SCAN DFPT Raman tensors and χ⁽²⁾ with their ground state (8 atoms, 48 k-points, 972-point k-mesh for the density and further k-points of its own for the field's response): 14 min on 16 vCPUs (AMD EPYC).", "Together these used 9.0 vCPU-hours."]}}